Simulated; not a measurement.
{"material": "amorphous SiO₂/largely crystalline HfO₂ with an oxide layer of 75% Nb and 25% Y", "family": "dipole layers between amorphous silica and largely crystalline hafnia", "design": {"dopant": "Y", "codopant": "Nb", "share": 75}, "added_cations_1e14_per_cm2": {"Nb": 5.44, "Y": 1.81}, "method": "Learned potentials made this structure. NEP89 quenched the two films, and PET-MAD relaxed them, and then, with every mass set to 25 u, melted the middle of the stack at 5000 K, held it at 3200 K for 4.5 ps, cooled it to 1400 K in 9 ps and then to 100 K, and relaxed it. r²SCAN at 500 eV (PAW, Γ point, dipole correction) then relaxed it for up to 12 steps, towards 0.12 eV/Å. Atoms tagged 0 stayed where the potentials put them, and those tagged 2 moved as one body. The undoped stacks' and crystalline oxides' values were calculated beforehand in the DFT code, with the same PAW files. A threshold shift is the vacuum step of a blank, which is the same stack with a layer of HfO₂, less this stack's.", "check_against_measurements": "This method missed its check: for six elements, differences between mean shifts were 0.32 V off, where 0.25 was allowed and predicting no change gives 0.44. That supports a large change's direction, and not its size. The other quantities are unchecked. No measured shift was compared for Nb. Measured with Y alone, in other stacks: −0.14 V for 0.1 nm of its oxide, and −0.22 V for 0.7 nm (Zheng et al., IEEE Transactions on Electron Devices, 2022).", "limits": "There is no silicon channel, gate metal or fixed charge, and the layer was put at the interface by hand. The potentials have no explicit long-range electrostatics. PET-MAD's energies favour large dipoles more than r²SCAN's do, so it probably exaggerates differences between layers. The slab's free faces can set its gap. The melt's height is fixed by an assumed volume for each oxide, which the added thickness mostly repeats.", "note": "This is one small glass. Its step scatters from glass to glass by 0.6 to 1.2 V, depending on the layer, so only the mean of many is a prediction. A state's shares are as the DFT code divides it among the atoms, and another division would give other shares.", "zero_of_the_shifts": "The blank only adds HfO₂ to HfO₂, which should shift nothing, yet its vacuum step lies 0.26 ± 0.05 V from that of the stack with no layer, for an unknown cause. So the zero of these shifts is unsure by about that much, and those from the blank were mostly more negative than the measured ones. This layer's mean shift is negative from the blank and positive from the stack with no layer, so the calculation doesn't show which way it moves a threshold.", "threshold_shift_of_all_cells_V": {"mean": -0.268, "standard_error": 0.062, "cells": 126, "mean_from_the_stack_with_no_layer": 0.007}, "r2SCAN": {"vacuum_step_hafnia_less_silica_eV": -0.365, "slab_gap_eV": 3.04, "highest_filled_state_shares": {"O": 0.95, "Si": 0.0, "Hf": 0.04, "Nb": 0.0, "Y": 0.0}, "lowest_empty_state_shares": {"O": 0.33, "Si": 0.02, "Hf": 0.0, "Nb": 0.64, "Y": 0.0}, "threshold_shift_V": -1.275, "largest_force_left_eV_per_angstrom": 0.083, "dopants": {"Nb": {"effective_coordination_number": 4.62, "oxygen_bond_angstrom": 1.916, "share_of_its_oxygens_on_Si": 0.3, "share_of_its_oxygens_on_Hf": 0.56}, "Y": {"effective_coordination_number": 5.71, "oxygen_bond_angstrom": 2.288, "share_of_its_oxygens_on_Si": 0.08, "share_of_its_oxygens_on_Hf": 0.75}}, "Si_O_Si_bridges": 42, "oxygens_on_one_Si": 12, "O_O_bonds": 0}, "HSE06_on_that_structure": {"vacuum_step_hafnia_less_silica_eV": -0.414, "slab_gap_eV": 4.162}, "structure_from_the_learned_potentials": {"cell_angstrom": [10.5, 10.5, 30.0], "elements": "O O Si O Si O Si O O O O Si O Si O O Si O O O O O O Si O O O O Si O O O Si Si Si O O Si O O Si O Si O O Si Si O O Si O Si Si O Si Si O O O O O O O O O O O Si O O Si Si O O Hf Hf O O O Hf Hf O O O O Hf Hf O Hf O Hf Hf O O O O O O O Hf Hf O O O O O O O O O Hf Hf O O O Hf Hf O O Hf O Hf O O O O Hf O Hf Hf O Hf Hf O O O O O Hf O Hf O O O O O O O O O Nb Y O Nb O O O O O O Nb Nb O O O O Nb O Nb Y", "tags": "00001100111011010101000000110000100001011011001110101111010001100100101011122122111212212221211121221111211112211212122221222111222112221212122111111111111111111111111111", "positions_angstrom": [[2.664, 7.051, 7.634], [5.564, 3.476, 8.105], [6.219, 0.589, 7.135], [2.446, 10.055, 9.045], [6.157, 3.153, 14.399], [4.701, 0.815, 11.654], [6.163, 3.412, 6.605], [1.375, 8.033, 5.601], [7.812, 10.124, 10.238], [6.977, 6.866, 10.393], [3.363, 9.061, 11.688], [8.824, 4.387, 7.423], [3.572, 6.367, 14.842], [5.335, 2.316, 11.485], [7.292, 1.156, 8.247], [1.885, 4.262, 14.394], [5.41, 6.345, 6.111], [4.019, 7.133, 9.973], [6.736, 7.254, 5.802], [10.466, 9.81, 10.358], [0.376, 8.959, 7.853], [8.032, 5.595, 8.103], [9.531, 3.603, 8.663], [0.558, 3.048, 8.685], [3.46, 4.846, 8.684], [6.916, 9.828, 6.401], [7.311, 1.908, 14.379], [5.6, 3.078, 12.857], [0.179, 8.973, 6.254], [4.008, 6.889, 5.417], [3.392, 2.081, 8.706], [5.607, 4.732, 5.788], [9.925, 2.831, 11.207], [7.649, 8.38, 6.593], [3.836, 6.4, 8.561], [9.908, 4.815, 6.282], [5.872, 1.86, 6.138], [9.086, 9.795, 11.202], [5.21, 6.528, 7.71], [1.559, 7.889, 10.124], [5.011, 9.293, 15.262], [7.77, 8.082, 8.203], [7.048, 7.763, 11.788], [9.458, 6.606, 9.955], [9.162, 8.438, 5.955], [3.307, 0.58, 8.083], [8.048, 6.816, 9.133], [8.963, 0.147, 12.545], [8.971, 4.181, 11.334], [0.934, 4.253, 6.177], [9.149, 1.727, 10.3], [4.21, 3.451, 8.969], [7.697, 1.183, 9.805], [4.502, 10.018, 13.895], [1.068, 9.201, 9.307], [4.632, 9.837, 12.31], [0.987, 2.714, 5.555], [4.481, 3.34, 10.566], [1.383, 4.032, 7.706], [1.86, 5.415, 5.544], [4.829, 0.07, 7.831], [0.805, 3.056, 10.306], [6.692, 2.07, 10.659], [2.594, 0.757, 6.628], [7.766, 3.491, 6.623], [9.856, 10.436, 15.021], [0.278, 0.039, 5.748], [2.464, 6.873, 6.014], [5.924, 8.855, 11.979], [0.528, 1.597, 7.937], [2.891, 7.668, 11.015], [1.073, 1.298, 6.407], [1.367, 2.816, 17.2], [6.142, 8.27, 14.816], [3.729, 5.425, 20.485], [2.527, 8.668, 24.162], [1.057, 8.671, 22.768], [5.288, 10.365, 16.457], [9.028, 8.679, 22.561], [2.529, 1.666, 24.161], [9.06, 8.753, 20.395], [10.179, 10.446, 20.961], [5.829, 8.73, 18.99], [1.381, 10.419, 24.583], [5.72, 6.504, 16.822], [2.528, 5.164, 24.159], [10.445, 3.417, 23.046], [10.104, 3.406, 20.823], [7.782, 5.169, 24.146], [3.826, 6.917, 24.532], [5.191, 6.918, 23.056], [3.854, 1.534, 20.384], [3.825, 10.417, 24.537], [10.195, 5.206, 18.905], [3.288, 4.806, 16.98], [0.083, 5.972, 12.661], [9.028, 1.668, 22.564], [4.786, 3.395, 20.938], [1.06, 5.167, 22.763], [5.189, 10.418, 23.059], [6.969, 6.482, 15.214], [3.284, 10.242, 19.068], [7.457, 4.928, 18.83], [10.139, 8.271, 18.744], [3.774, 8.672, 22.576], [4.008, 7.117, 18.619], [5.076, 4.924, 19.082], [7.522, 3.463, 20.942], [7.809, 7.08, 20.098], [6.303, 8.669, 22.763], [5.192, 3.417, 23.056], [3.053, 10.304, 17.06], [0.94, 7.278, 14.755], [6.306, 1.666, 22.769], [6.929, 4.537, 14.703], [10.447, 6.918, 23.045], [0.99, 6.796, 19.293], [9.078, 6.921, 24.514], [6.635, 10.416, 24.581], [7.78, 8.67, 24.148], [9.031, 5.17, 22.561], [2.876, 3.192, 15.794], [1.381, 3.418, 24.583], [9.077, 10.421, 24.524], [3.777, 1.665, 22.575], [1.034, 10.165, 17.04], [8.829, 5.222, 20.39], [8.592, 7.035, 16.013], [7.783, 1.667, 24.152], [10.443, 10.421, 23.049], [3.826, 3.414, 24.532], [4.123, 8.671, 20.226], [8.924, 1.558, 20.431], [6.306, 5.169, 22.762], [6.636, 3.422, 24.577], [1.384, 6.916, 24.577], [2.14, 2.306, 20.072], [9.076, 3.42, 24.517], [6.165, 6.705, 18.839], [3.777, 5.164, 22.576], [0.886, 3.4, 19.047], [1.059, 1.669, 22.767], [6.637, 6.92, 24.576], [2.506, 7.323, 20.546], [10.156, 2.42, 12.749], [2.66, 6.56, 12.151], [5.123, 1.912, 18.861], [2.104, 4.994, 19.501], [1.707, 7.147, 17.355], [8.632, 8.29, 11.736], [10.174, 1.048, 16.939], [10.273, 8.299, 16.387], [7.43, 6.569, 12.873], [9.111, 5.993, 11.748], [4.906, 10.389, 21.012], [7.613, 2.126, 18.814], [3.649, 8.64, 16.023], [10.136, 1.714, 18.774], [7.83, 10.319, 20.083], [2.902, 1.222, 15.809], [6.359, 3.418, 19.476], [3.512, 6.595, 16.828], [9.704, 2.353, 15.641], [4.856, 3.037, 15.339], [8.702, 0.007, 17.278], [10.211, 6.867, 20.955], [1.977, 6.083, 13.887], [5.132, 6.905, 20.897], [9.123, 1.361, 14.066], [6.617, 0.189, 18.223]]}, "structure_after_r2SCAN": {"cell_angstrom": [10.5, 10.5, 30.0], "elements": "O O Si O Si O Si O O O O Si O Si O O Si O O O O O O Si O O O O Si O O O Si Si Si O O Si O O Si O Si O O Si Si O O Si O Si Si O Si Si O O O O O O O O O O O Si O O Si Si O O Hf Hf O O O Hf Hf O O O O Hf Hf O Hf O Hf Hf O O O O O O O Hf Hf O O O O O O O O O Hf Hf O O O Hf Hf O O Hf O Hf O O O O Hf O Hf Hf O Hf Hf O O O O O Hf O Hf O O O O O O O O O Nb Y O Nb O O O O O O Nb Nb O O O O Nb O Nb Y", "tags": "00001100111011010101000000110000100001011011001110101111010001100100101011122122111212212221211121221111211112211212122221222111222112221212122111111111111111111111111111", "positions_angstrom": [[2.664, 7.051, 7.634], [5.564, 3.476, 8.105], [6.219, 0.589, 7.135], [2.446, 10.055, 9.045], [6.406, 3.106, 14.35], [4.833, 0.797, 11.617], [6.163, 3.412, 6.605], [1.375, 8.033, 5.601], [7.837, 10.141, 10.238], [7.039, 6.81, 10.382], [3.439, 9.078, 11.703], [8.824, 4.387, 7.423], [3.817, 6.28, 14.745], [5.422, 2.322, 11.464], [7.292, 1.156, 8.247], [2.156, 4.123, 14.294], [5.41, 6.345, 6.111], [4.058, 7.173, 9.94], [6.736, 7.254, 5.802], [10.489, 9.811, 10.333], [0.376, 8.959, 7.853], [8.032, 5.595, 8.103], [9.531, 3.603, 8.663], [0.558, 3.048, 8.685], [3.46, 4.846, 8.684], [6.916, 9.828, 6.401], [7.512, 1.84, 14.344], [5.754, 3.052, 12.837], [0.179, 8.973, 6.254], [4.008, 6.889, 5.417], [3.392, 2.081, 8.706], [5.607, 4.732, 5.788], [10.009, 2.799, 11.206], [7.649, 8.38, 6.593], [3.836, 6.4, 8.561], [9.908, 4.815, 6.282], [5.872, 1.86, 6.138], [9.117, 9.785, 11.183], [5.21, 6.528, 7.71], [1.601, 7.903, 10.15], [5.322, 9.234, 15.192], [7.77, 8.082, 8.203], [7.126, 7.704, 11.772], [9.534, 6.606, 9.89], [9.162, 8.438, 5.955], [3.307, 0.58, 8.083], [8.095, 6.814, 9.125], [9.037, 0.109, 12.534], [9.082, 4.158, 11.34], [0.934, 4.253, 6.177], [9.212, 1.713, 10.291], [4.21, 3.451, 8.969], [7.75, 1.194, 9.792], [4.749, 9.996, 13.867], [1.084, 9.188, 9.304], [4.755, 9.822, 12.278], [0.987, 2.714, 5.555], [4.512, 3.325, 10.566], [1.383, 4.032, 7.706], [1.86, 5.415, 5.544], [4.829, 0.07, 7.831], [0.862, 3.052, 10.283], [6.764, 2.133, 10.604], [2.594, 0.757, 6.628], [7.766, 3.491, 6.623], [10.165, 10.39, 14.936], [0.278, 0.039, 5.748], [2.464, 6.873, 6.014], [5.992, 8.789, 11.909], [0.528, 1.597, 7.937], [2.956, 7.693, 11.016], [1.073, 1.298, 6.407], [1.633, 2.741, 17.093], [6.424, 8.202, 14.7], [4.133, 5.291, 20.413], [2.961, 8.537, 24.087], [1.491, 8.54, 22.694], [5.636, 10.258, 16.408], [9.462, 8.548, 22.486], [2.963, 1.536, 24.086], [9.448, 8.631, 20.34], [10.596, 10.313, 20.879], [6.25, 8.589, 18.916], [1.816, 10.289, 24.508], [6.032, 6.396, 16.731], [2.962, 5.034, 24.084], [10.879, 3.287, 22.971], [10.526, 3.275, 20.744], [8.216, 5.039, 24.071], [4.26, 6.786, 24.457], [5.625, 6.788, 22.981], [4.275, 1.406, 20.314], [4.259, 10.287, 24.462], [10.585, 5.094, 18.83], [3.574, 4.744, 16.918], [0.22, 5.973, 12.601], [9.462, 1.538, 22.489], [5.222, 3.262, 20.863], [1.494, 5.036, 22.688], [5.623, 10.288, 22.984], [7.266, 6.418, 15.14], [3.683, 10.114, 19.017], [7.858, 4.803, 18.756], [10.515, 8.147, 18.683], [4.208, 8.542, 22.501], [4.409, 7.013, 18.546], [5.46, 4.794, 18.991], [7.932, 3.349, 20.882], [8.212, 6.946, 20.031], [6.738, 8.539, 22.688], [5.626, 3.287, 22.981], [3.389, 10.199, 17.02], [1.162, 7.087, 14.79], [6.74, 1.536, 22.694], [7.225, 4.47, 14.616], [10.881, 6.788, 22.97], [1.392, 6.674, 19.241], [9.513, 6.791, 24.439], [7.07, 10.286, 24.506], [8.215, 8.539, 24.073], [9.466, 5.04, 22.486], [3.165, 3.133, 15.737], [1.815, 3.288, 24.508], [9.511, 10.291, 24.449], [4.212, 1.535, 22.5], [1.377, 10.092, 16.94], [9.231, 5.105, 20.32], [8.845, 7.007, 15.995], [8.217, 1.537, 24.077], [10.877, 10.291, 22.974], [4.26, 3.283, 24.457], [4.54, 8.544, 20.165], [9.331, 1.417, 20.369], [6.74, 5.039, 22.687], [7.07, 3.291, 24.502], [1.818, 6.785, 24.502], [2.582, 2.19, 19.929], [9.51, 3.289, 24.442], [6.564, 6.571, 18.766], [4.212, 5.034, 22.501], [1.27, 3.291, 18.985], [1.494, 1.539, 22.692], [7.072, 6.79, 24.501], [2.928, 7.19, 20.474], [10.317, 2.356, 12.718], [2.784, 6.549, 12.117], [5.524, 1.806, 18.786], [2.494, 4.875, 19.447], [2.097, 7.114, 17.326], [8.689, 8.265, 11.68], [10.509, 0.974, 16.874], [10.574, 8.223, 16.399], [7.566, 6.519, 12.843], [9.244, 5.98, 11.705], [5.348, 10.262, 20.924], [8.018, 1.993, 18.767], [3.976, 8.551, 15.941], [10.536, 1.585, 18.715], [8.227, 10.192, 20.036], [3.274, 1.165, 15.833], [6.764, 3.3, 19.415], [3.87, 6.526, 16.764], [9.915, 2.287, 15.623], [5.148, 3.02, 15.334], [9.074, -0.119, 17.244], [10.623, 6.743, 20.884], [2.21, 5.966, 13.858], [5.552, 6.766, 20.803], [9.333, 1.301, 14.054], [6.98, 0.067, 18.192]]}, "run_times": ["melt and quench of 2 cells with the learned potential PET-MAD, 64 runs (170 atoms): 3,307 to 7,091 s each on 4 vCPUs (AMD EPYC, Intel Xeon).", "r²SCAN relaxation, 127 runs (170 atoms): 112 to 1,051 s each on 16 vCPUs (AMD EPYC, Intel Xeon).", "HSE06 single point, 4 runs (170 atoms): 429 to 949 s each on 16 vCPUs (AMD EPYC, Intel Xeon)."]}